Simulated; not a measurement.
{"formula": "CeFe9Si4", "space_group": "I4/mcm", "property": "electric field gradients and quadrupole couplings", "method": {"name": "r²SCAN", "program": "dft", "known_error": "In our tests on 74 crystals, none a known magnet or with a U, 83 quadrupole couplings lay typically 10% from the measured ones, but small ones can be far off, and in four salts with nearly degenerate d orbitals Fe's Mössbauer splittings were mostly 1.6 to 3 times too large."}, "notes": ["The gradients are for atoms at rest. Vzz is the tensor's principal value of largest size. A site's number counts its element's sites in the structure's order.", "Spin–orbit coupling is left out, which can move the gradients at and beside Ce. In our tests it moved some heavy elements' by next to nothing, and Bi's in Bi₂Se₃ by over half.", "The gradients are those of the magnetic state, whose order, uneven filling of the orbitals or slight distortion can give a site a gradient or an asymmetry that the structure's symmetry forbids. Where it makes a site's atoms differ, the largest is given.", "The remaining notes are on the crystal's structure and ground state.", "r²SCAN leaves the 4f electron of trivalent Ce at the Fermi level, which can make an insulator a metal. A partly filled 4f shell has several states in r²SCAN, and a calculation can end in one that is up to 0.1 eV per atom above the lowest. r²SCAN puts the magnetic metals Cr, Fe and Co too low in energy beside many of their compounds, so one that has been made can seem unstable, most of all where that element is among its competing phases.", "r²SCAN can give a metal moments that are too large, or that the real one lacks, and can choose the wrong order."], "caution": "Some of these results are doubtful; see the notes after them.", "structure": {"cell": {"a": 8.008, "c": 11.554}, "sites": [["Ce", "4a", 0, 0, 0.25], ["Fe", "4d", 0, 0.5, 0], ["Fe", "16k", 0.0634, 0.2011, 0], ["Fe", "16l", 0.1152, 0.6152, 0.3216], ["Si", "16l", 0.1788, 0.6788, 0.1203]], "relaxed_in": "r²SCAN", "starting_structure": "a calculated one from the Materials Project"}, "values": {"sites": {"Ce": {"Vzz_1e21_V_per_m2": null}, "Fe1": {"Vzz_1e21_V_per_m2": 5.79, "asymmetry": 0.42, "Vzz_axis": "at right angles to c"}, "Fe2": {"Vzz_1e21_V_per_m2": -2.92, "asymmetry": 0.32, "Vzz_axis": "at right angles to c"}, "Fe3": {"Vzz_1e21_V_per_m2": -5.25, "asymmetry": 0.09, "Vzz_axis": "at 53° to its shortest bond (to Si)"}, "Si": {"Vzz_1e21_V_per_m2": -2.04, "asymmetry": 0.56}}}, "ground_state": {"method": "r²SCAN", "program": "dft", "energy_above_hull_meV_per_atom": 19, "magnetic_order": "ferrimagnetic"}, "notes_on_the_results": {"notes": ["In 10²¹ V/m², Vzz comes out as −5.38 (asymmetry 0.00) at Ce. That isn't given as a value, since the f shell may be partly filled, and this calculation can't be relied on for which of its orbitals are filled.", "By Löwdin's projections, Fe1's d orbitals hold 6.83 electrons, and dxy + dx²−y² − (dxz + dyz)/2 − dz² is +0.12, with z along the axis of Vzz; Fe2's d orbitals hold 6.79 electrons, and dxy + dx²−y² − (dxz + dyz)/2 − dz² is −0.05, with z along the axis of Vzz; Fe3's d orbitals hold 6.79 electrons, and dxy + dx²−y² − (dxz + dyz)/2 − dz² is −0.08, with z along the axis of Vzz. These counts move charge from anions to cations, so they compare only between sites with like neighbours, and to about 0.03 electron. A positive imbalance makes Vzz more positive, but uneven p orbitals, which aren't counted, often outweigh it.", "At Si, a coarser mesh of k-points may change the gradient by up to a quarter, or by 0.04 × 10²¹ V/m² where it is small."]}, "run_times": {"this_property": ["r²SCAN single point with electric field gradients, 2 runs (28 atoms, spin-polarised): 46 s (5×5×5 k-mesh) and 78 s (7×7×7 k-mesh) on 16 vCPUs (AMD EPYC).", "r²SCAN single point (28 atoms, 6×6×6 k-mesh, spin-polarised): 51 s on 16 vCPUs (AMD EPYC).", "Together these used 47 vCPU-minutes."]}}